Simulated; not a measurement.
{"formula": "KCuSbBr6", "space_group": "C2", "property": "magnetic ground state among collinear orders", "method": {"name": "r²SCAN+rVV10", "program": "dft", "known_error": "On insulators without a U in our tests, it told rightly whether a magnet has a net moment or is an antiferromagnet in 124 of 135, missed measured ordered moments by 0.4 μB on average, and gave an order to 9 of 22 that really have none. Its competing phases and elements may have used any of our builds. Put on one zero, their energies agreed within 0.13 meV per atom in nine of ten, but about one magnetic run in fifty ended in another state."}, "notes": ["The moments are spins alone, and a site's is that within a sphere whose radius is about 0.4 of its atom's shortest bond.", "A label such as Br1 counts that element's sites, in the structure's order.", "The values with spin–orbit coupling rest on a further run, with no atom moved and the spins started along c. All the others leave it out.", "r²SCAN binds monovalent Cu in halides too weakly against divalent Cu and the metal, by 0.3 to 0.5 eV for each Cu atom in our tests against measurement. So it makes the real CuCl, CuBr and CuI unstable, and halides with less Cu too stable.", "Without a U, the gap in r²SCAN+rVV10 of a compound with moments on an open d shell can be several times too narrow."], "caution": "Some of these results are doubtful; see the notes after them.", "values": {"magnetic_order": "antiferromagnetic", "kind_of_order_is_decided_in_this_method": false, "net_moment_μB_per_formula_unit": 0.0, "site_moments_μB": {"Cu": [0.51, -0.51], "Br1": [0.08, -0.08], "Br3": [0.08, -0.08]}, "with_spin_orbit": {"sizes_of_spin_moments_μB": {"Cu": 0.51}}, "without_it_on_the_same_k_points": {"sizes_of_spin_moments_μB": {"Cu": 0.51}}, "list_of_orders": [{"order": "the ground state's order (spins opposed in none of the Cu–Cu pairs at 6.86 Å and all at 6.93 Å)", "energy_meV_per_magnetic_atom": -0.9}, {"order": "spins opposed in none of the Cu–Cu pairs at 6.86 Å and half at 6.93 Å", "energy_meV_per_magnetic_atom": -0.6}, {"order": "spins opposed in all of the Cu–Cu pairs at 6.86 Å and none at 6.93 Å", "energy_meV_per_magnetic_atom": -0.6}, {"order": "spins opposed in all of the Cu–Cu pairs at 6.86 Å and all at 6.93 Å", "energy_meV_per_magnetic_atom": -0.5}, {"order": "parallel spins", "energy_meV_per_magnetic_atom": 0}]}, "structure": {"cell": {"a": 7.323, "b": 11.773, "c": 6.864, "beta": 95.63}, "sites": [["K", "2a", 0, 0, 0], ["Cu", "2b", 0, 0.3161, 0.5], ["Sb", "2b", 0, 0.6594, 0.5], ["Br", "4c", 0.1183, 0.4594, 0.7357], ["Br", "4c", 0.183, 0.8011, 0.7544], ["Br", "4c", 0.1757, 0.1696, 0.6948]], "relaxed_in": "r²SCAN+rVV10", "starting_structure": "a calculated one from the Alexandria database"}, "ground_state": {"method": "r²SCAN+rVV10", "program": "dft", "energy_above_hull_meV_per_atom": 60}, "notes_on_the_results": {"notes": ["By their coarse meshes of k-points, the list's energies can be several meV off.", "The lowest orders that were compared lie within 1 meV per magnetic atom of each other, so in this method the crystal would order only below about 10 K, if at all, unless other pairs of spins couple more strongly.", "The magnetic order is undecided, since the lowest states are too close to rank with confidence. One of them has a net moment of 1.0 μB per formula unit, and the values are for another. Spins are parallel out to 6.86 Å, and opposed in all of the Cu–Cu pairs at 6.93 Å and in none at 7.32 Å. The spins form alternating (010) layers, 5.9 Å apart. With its spins parallel, the net moment is 1.00 μB per formula unit, which counts the spin outside the spheres too.", "This is the lowest state found from seven collinear starts. The list's distances and energies, per Cu, are from rougher runs with fewer k-points, on the structure relaxed from parallel spins. With the full k-points, and relaxed only where that promised a gain, this state lies 0.9 meV per Cu below parallel spins. Relaxing this order promised next to no gain, so its structure is the one to which the parallel start relaxed. The gap depends on the order: in r²SCAN+rVV10 and on the same k-points, another state, with a net moment of 1.0 μB per formula unit, has a gap that is 0.12 eV narrower. The list leaves out further states, from −0.4 up."]}}